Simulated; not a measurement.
{"material": "amorphous Si₀.₆Mg₀.₄O₀.₉₇N₀.₄₂ on GaN", "family": "amorphous insulators on GaN and silicon carbide", "design": {"channel": "GaN", "host": "Si", "guest": "Mg", "share": 0.4, "nitrogen": 0.3}, "what": "one periodic stack of amorphous Si₀.₆Mg₀.₄O₀.₉₇N₀.₄₂ and GaN(0001), with two interfaces", "formula": "Ga120Mg23H18N146O61Si34", "method": "Quenched from the melt with the learned potential PET-MAD, and partly relaxed in r²SCAN with the channel's inner planes held. The barriers use this stack's line-up, HSE06 edges for the channel, and dielectric-dependent PBE0 edges for the vibrating glass. The channel is two mirrored halves, whose backs are capped with hydrogen and face each other across a gap.", "check_against_measurements": {"summary": "Barriers for holes were compared with 18 photoemission values from three groups, mostly of simple oxides on GaN. A change of insulator within one group's values was 0.63 eV off, against 1.03 eV for predicting no change, but among the metal oxides alone it was hardly better than predicting no change. Barriers for electrons failed the same check (1.6 eV off, no better than no change), and oxynitrides, the interface's own dipole and the other properties are unchecked.", "properties": {"barrier for holes": {"bar": "missed, with an error in a change of 0.63 eV, where 0.5 was allowed and predicting no change gives 1.03", "least_change_taken_as_resolved": "0.65 eV"}}, "failed": {"barrier for electrons": "an error in a change of 1.63 eV, against a bar of 0.50 and 1.60 for predicting no change"}}, "known_limit": "Against 12 measured cases on GaN and SiC, ten of this method's conduction edges were within about 0.8 eV, as often high as low. MgO's was about 3 eV too low, and that of an oxide of Al and Ti 1.5 eV too high. So a change in the barrier for electrons between insulators was no better than predicting none.", "caveats": ["By our own rule, a cell is partly crystallised if its cations' strongest Bragg peak is over half a perfect crystal's. Glassy ones have 0.15 to 0.4 of it, and some lie between.", "The hybrid's gaps of these glasses can miss those of real films by about 2 eV either way. Silica's is 9.9 eV against a measured 8.9 (Afanas'ev and Stesmans, 2000), and MgO's barriers on GaN are 2.3 eV for holes and 0.1 for electrons, against a measured 1.2 and 2.8 (Supardan and colleagues, 2019)."], "against_photoemission": "This very pair wasn't compared. In the check's SiO₂ on GaN, the barrier for holes is within 0.1 eV of the median of 2 series of measurements (whose values span 1.2 eV). Nitrogen moves the valence edge, and this design may miss by another amount.", "quench_ps": 13.8, "partly_crystallised": false, "strongest_bragg_peak_of_the_cations": 0.285, "barriers_ev": {"electrons": 2.548, "holes": 0.506}, "r2scan_gap_at_one_k_point_ev": 0.868, "largest_force_left_ev_angstrom": 0.13, "structure_from_learned_potential": {"lattice_angstrom": [[9.567, 5.524, 0.0], [-9.567, 5.524, 0.0], [0.0, 0.0, 47.617]], "sites_fractional": [["Ga", 0.0041, 0.5091, 0.5874], ["Ga", 0.1767, 0.8408, 0.5872], ["Ga", 0.0032, 0.0104, 0.5879], ["Ga", 0.174, 0.3373, 0.5903], ["Ga", 0.3349, 0.6661, 0.5875], ["Ga", 0.3333, 0.1665, 0.5913], ["Ga", 0.5, 0.5053, 0.5896], ["Ga", 0.6742, 0.839, 0.5901], ["Ga", 0.5141, 0.0116, 0.5909], ["Ga", 0.6744, 0.3391, 0.5901], ["Ga", 0.8309, 0.6701, 0.5866], ["Ga", 0.8363, 0.1708, 0.589], ["N", 0.1695, 0.6732, 0.5743], ["N", 0.3422, 0.0067, 0.5761], ["N", 0.1735, 0.1713, 0.5757], ["N", 0.3356, 0.5008, 0.5739], ["N", 0.5049, 0.8387, 0.5776], ["N", 0.5018, 0.335, 0.5786], ["N", 0.6664, 0.6696, 0.5744], ["N", 0.8355, 0.0053, 0.5746], ["N", 0.6723, 0.174, 0.5746], ["N", 0.8371, 0.5063, 0.5746], ["N", 0.0047, 0.8388, 0.5779], ["N", 0.0061, 0.3403, 0.5776], ["Ga", 0.1672, 0.6672, 0.5337], ["Ga", 0.3358, 0.002, 0.5348], ["Ga", 0.1685, 0.168, 0.5348], ["Ga", 0.3337, 0.4996, 0.5341], ["Ga", 0.5013, 0.8347, 0.5355], ["Ga", 0.5002, 0.3335, 0.5359], ["Ga", 0.6654, 0.6668, 0.5341], ["Ga", 0.8327, 0.0003, 0.5343], ["Ga", 0.667, 0.1673, 0.5345], ["Ga", 0.8331, 0.4998, 0.534], ["Ga", 0.0006, 0.8342, 0.5347], ["Ga", 0.0011, 0.3337, 0.5352], ["N", 0.0, 0.5, 0.5212], ["N", 0.1667, 0.8333, 0.5212], ["N", 0.0, 0.0, 0.5212], ["N", 0.1667, 0.3333, 0.5212], ["N", 0.3333, 0.6667, 0.5212], ["N", 0.3333, 0.1667, 0.5212], ["N", 0.5, 0.5, 0.5212], ["N", 0.6667, 0.8333, 0.5212], ["N", 0.5, 0.0, 0.5212], ["N", 0.6667, 0.3333, 0.5212], ["N", 0.8333, 0.6667, 0.5212], ["N", 0.8333, 0.1667, 0.5212], ["Ga", 0.0, 0.5, 0.4801], ["Ga", 0.1667, 0.8333, 0.4801], ["Ga", 0.0, 0.0, 0.4801], ["Ga", 0.1667, 0.3333, 0.4801], ["Ga", 0.3333, 0.6667, 0.4801], ["Ga", 0.3333, 0.1667, 0.4801], ["Ga", 0.5, 0.5, 0.4801], ["Ga", 0.6667, 0.8333, 0.4801], ["Ga", 0.5, 0.0, 0.4801], ["Ga", 0.6667, 0.3333, 0.4801], ["Ga", 0.8333, 0.6667, 0.4801], ["Ga", 0.8333, 0.1667, 0.4801], ["N", 0.1667, 0.6667, 0.4667], ["N", 0.3333, 1.0, 0.4667], ["N", 0.1667, 0.1667, 0.4667], ["N", 0.3333, 0.5, 0.4667], ["N", 0.5, 0.8333, 0.4667], ["N", 0.5, 0.3333, 0.4667], ["N", 0.6667, 0.6667, 0.4667], ["N", 0.8333, 1.0, 0.4667], ["N", 0.6667, 0.1667, 0.4667], ["N", 0.8333, 0.5, 0.4667], ["N", 0.0, 0.8333, 0.4667], ["N", 1.0, 0.3333, 0.4667], ["Ga", 0.1667, 0.6667, 0.4256], ["Ga", 0.3333, 1.0, 0.4256], ["Ga", 0.1667, 0.1667, 0.4256], ["Ga", 0.3333, 0.5, 0.4256], ["Ga", 0.5, 0.8333, 0.4256], ["Ga", 0.5, 0.3333, 0.4256], ["Ga", 0.6667, 0.6667, 0.4256], ["Ga", 0.8333, 1.0, 0.4256], ["Ga", 0.6667, 0.1667, 0.4256], ["Ga", 0.8333, 0.5, 0.4256], ["Ga", 0.0, 0.8333, 0.4256], ["Ga", 1.0, 0.3333, 0.4256], ["N", 0.0, 0.5, 0.4122], ["N", 0.1667, 0.8333, 0.4122], ["N", 0.0, 0.0, 0.4122], ["N", 0.1667, 0.3333, 0.4122], ["N", 0.3333, 0.6667, 0.4122], ["N", 0.3333, 0.1667, 0.4122], ["N", 0.5, 0.5, 0.4122], ["N", 0.6667, 0.8333, 0.4122], ["N", 0.5, 0.0, 0.4122], ["N", 0.6667, 0.3333, 0.4122], ["N", 0.8333, 0.6667, 0.4122], ["N", 0.8333, 0.1667, 0.4122], ["Ga", 0.0, 0.5, 0.3711], ["Ga", 0.1667, 0.8333, 0.3711], ["Ga", 0.0, 0.0, 0.3711], ["Ga", 0.1667, 0.3333, 0.3711], ["Ga", 0.3333, 0.6667, 0.3711], ["Ga", 0.3333, 0.1667, 0.3711], ["Ga", 0.5, 0.5, 0.3711], ["Ga", 0.6667, 0.8333, 0.3711], ["Ga", 0.5, 0.0, 0.3711], ["Ga", 0.6667, 0.3333, 0.3711], ["Ga", 0.8333, 0.6667, 0.3711], ["Ga", 0.8333, 0.1667, 0.3711], ["N", 0.1667, 0.6667, 0.3576], ["N", 0.3333, 1.0, 0.3576], ["N", 0.1667, 0.1667, 0.3576], ["N", 0.3333, 0.5, 0.3576], ["N", 0.5, 0.8333, 0.3576], ["N", 0.5, 0.3333, 0.3576], ["N", 0.6667, 0.6667, 0.3576], ["N", 0.8333, 1.0, 0.3576], ["N", 0.6667, 0.1667, 0.3576], ["N", 0.8333, 0.5, 0.3576], ["N", 0.0, 0.8333, 0.3576], ["N", 1.0, 0.3333, 0.3576], ["H", 0.3333, 1.0, 0.3362], ["H", 0.1667, 0.1667, 0.3362], ["H", 0.3333, 0.5, 0.3362], ["H", 0.5, 0.8333, 0.3362], ["H", 0.6667, 0.6667, 0.3362], ["H", 0.6667, 0.1667, 0.3362], ["H", 0.8333, 0.5, 0.3362], ["H", 0.0, 0.8333, 0.3362], ["H", 1.0, 0.3333, 0.3362], ["Ga", 0.9924, 0.4951, 0.9988], ["Ga", 0.1585, 0.8204, 0.0006], ["Ga", 0.9924, 0.9933, 0.0003], ["Ga", 0.1622, 0.3248, 0.0002], ["Ga", 0.3192, 0.6553, 0.9997], ["Ga", 0.323, 0.1551, 0.0022], ["Ga", 0.4897, 0.4947, 0.0014], ["Ga", 0.6619, 0.8278, 0.9991], ["Ga", 0.4917, 0.9958, 0.0029], ["Ga", 0.6651, 0.3285, 0.0007], ["Ga", 0.822, 0.6564, 0.9997], ["Ga", 0.8284, 0.1567, 0.0008], ["N", 0.1573, 0.6571, 0.0151], ["N", 0.3229, 0.9913, 0.0153], ["N", 0.1592, 0.1576, 0.0147], ["N", 0.3265, 0.4931, 0.0146], ["N", 0.4927, 0.8258, 0.0115], ["N", 0.4934, 0.3266, 0.0112], ["N", 0.6571, 0.6605, 0.0137], ["N", 0.8266, 0.9888, 0.0143], ["N", 0.6615, 0.1619, 0.0144], ["N", 0.8269, 0.4941, 0.0145], ["N", 0.9913, 0.8247, 0.012], ["N", 0.9956, 0.3282, 0.0123], ["Ga", 0.1655, 0.6653, 0.055], ["Ga", 0.3316, 0.9985, 0.0556], ["Ga", 0.1653, 0.1658, 0.0551], ["Ga", 0.3323, 0.4994, 0.055], ["Ga", 0.4993, 0.8315, 0.054], ["Ga", 0.4998, 0.3328, 0.0544], ["Ga", 0.6662, 0.6666, 0.0546], ["Ga", 0.8326, 0.9984, 0.0549], ["Ga", 0.6668, 0.1667, 0.055], ["Ga", 0.8337, 0.4999, 0.0548], ["Ga", 0.9991, 0.8323, 0.0539], ["Ga", 0.9999, 0.3337, 0.0539], ["N", 0.0, 0.5, 0.068], ["N", 0.1667, 0.8333, 0.068], ["N", 0.0, 0.0, 0.068], ["N", 0.1667, 0.3333, 0.068], ["N", 0.3333, 0.6667, 0.068], ["N", 0.3333, 0.1667, 0.068], ["N", 0.5, 0.5, 0.068], ["N", 0.6667, 0.8333, 0.068], ["N", 0.5, 0.0, 0.068], ["N", 0.6667, 0.3333, 0.068], ["N", 0.8333, 0.6667, 0.068], ["N", 0.8333, 0.1667, 0.068], ["Ga", 0.0, 0.5, 0.1091], ["Ga", 0.1667, 0.8333, 0.1091], ["Ga", 0.0, 0.0, 0.1091], ["Ga", 0.1667, 0.3333, 0.1091], ["Ga", 0.3333, 0.6667, 0.1091], ["Ga", 0.3333, 0.1667, 0.1091], ["Ga", 0.5, 0.5, 0.1091], ["Ga", 0.6667, 0.8333, 0.1091], ["Ga", 0.5, 0.0, 0.1091], ["Ga", 0.6667, 0.3333, 0.1091], ["Ga", 0.8333, 0.6667, 0.1091], ["Ga", 0.8333, 0.1667, 0.1091], ["N", 0.1667, 0.6667, 0.1225], ["N", 0.3333, 1.0, 0.1225], ["N", 0.1667, 0.1667, 0.1225], ["N", 0.3333, 0.5, 0.1225], ["N", 0.5, 0.8333, 0.1225], ["N", 0.5, 0.3333, 0.1225], ["N", 0.6667, 0.6667, 0.1225], ["N", 0.8333, 1.0, 0.1225], ["N", 0.6667, 0.1667, 0.1225], ["N", 0.8333, 0.5, 0.1225], ["N", 0.0, 0.8333, 0.1225], ["N", 1.0, 0.3333, 0.1225], ["Ga", 0.1667, 0.6667, 0.1636], ["Ga", 0.3333, 1.0, 0.1636], ["Ga", 0.1667, 0.1667, 0.1636], ["Ga", 0.3333, 0.5, 0.1636], ["Ga", 0.5, 0.8333, 0.1636], ["Ga", 0.5, 0.3333, 0.1636], ["Ga", 0.6667, 0.6667, 0.1636], ["Ga", 0.8333, 1.0, 0.1636], ["Ga", 0.6667, 0.1667, 0.1636], ["Ga", 0.8333, 0.5, 0.1636], ["Ga", 0.0, 0.8333, 0.1636], ["Ga", 1.0, 0.3333, 0.1636], ["N", 0.0, 0.5, 0.1771], ["N", 0.1667, 0.8333, 0.1771], ["N", 0.0, 0.0, 0.1771], ["N", 0.1667, 0.3333, 0.1771], ["N", 0.3333, 0.6667, 0.1771], ["N", 0.3333, 0.1667, 0.1771], ["N", 0.5, 0.5, 0.1771], ["N", 0.6667, 0.8333, 0.1771], ["N", 0.5, 0.0, 0.1771], ["N", 0.6667, 0.3333, 0.1771], ["N", 0.8333, 0.6667, 0.1771], ["N", 0.8333, 0.1667, 0.1771], ["Ga", 0.0, 0.5, 0.2182], ["Ga", 0.1667, 0.8333, 0.2182], ["Ga", 0.0, 0.0, 0.2182], ["Ga", 0.1667, 0.3333, 0.2182], ["Ga", 0.3333, 0.6667, 0.2182], ["Ga", 0.3333, 0.1667, 0.2182], ["Ga", 0.5, 0.5, 0.2182], ["Ga", 0.6667, 0.8333, 0.2182], ["Ga", 0.5, 0.0, 0.2182], ["Ga", 0.6667, 0.3333, 0.2182], ["Ga", 0.8333, 0.6667, 0.2182], ["Ga", 0.8333, 0.1667, 0.2182], ["N", 0.1667, 0.6667, 0.2316], ["N", 0.3333, 1.0, 0.2316], ["N", 0.1667, 0.1667, 0.2316], ["N", 0.3333, 0.5, 0.2316], ["N", 0.5, 0.8333, 0.2316], ["N", 0.5, 0.3333, 0.2316], ["N", 0.6667, 0.6667, 0.2316], ["N", 0.8333, 1.0, 0.2316], ["N", 0.6667, 0.1667, 0.2316], ["N", 0.8333, 0.5, 0.2316], ["N", 0.0, 0.8333, 0.2316], ["N", 1.0, 0.3333, 0.2316], ["H", 0.3333, 1.0, 0.253], ["H", 0.1667, 0.1667, 0.253], ["H", 0.3333, 0.5, 0.253], ["H", 0.5, 0.8333, 0.253], ["H", 0.6667, 0.6667, 0.253], ["H", 0.6667, 0.1667, 0.253], ["H", 0.8333, 0.5, 0.253], ["H", 0.0, 0.8333, 0.253], ["H", 1.0, 0.3333, 0.253], ["O", 0.2311, 0.9805, 0.8219], ["Mg", 0.2464, 0.8273, 0.6999], ["Si", 0.1821, 0.5224, 0.8939], ["Si", 0.871, 0.9434, 0.6446], ["O", 0.1509, 0.2614, 0.8678], ["O", 0.5369, 0.6869, 0.7315], ["Si", 0.298, 0.4768, 0.9479], ["Mg", 0.7761, 0.6196, 0.8358], ["Mg", 0.5016, 0.5569, 0.6986], ["O", 0.0387, 0.4009, 0.685], ["O", 0.1037, 0.1763, 0.7505], ["O", 0.7841, 0.1656, 0.8686], ["O", 0.3188, 0.5087, 0.6745], ["O", 0.0557, 0.7775, 0.7077], ["Mg", 0.5325, 0.766, 0.8574], ["Si", 0.9894, 0.2307, 0.7491], ["Mg", 0.3247, 0.8119, 0.8901], ["O", 0.1885, 0.8249, 0.8647], ["N", 0.5768, 0.1916, 0.8841], ["Mg", 0.8093, 0.3546, 0.8783], ["Si", 0.7291, 0.5721, 0.8942], ["O", 0.0899, 0.3809, 0.7636], ["Si", 0.6566, 0.664, 0.641], ["N", 0.2552, 0.594, 0.7234], ["O", 0.6608, 0.0893, 0.8054], ["O", 0.7934, 0.1114, 0.9648], ["N", 0.1977, 0.814, 0.9619], ["O", 0.7913, 0.4806, 0.913], ["Si", 0.9276, 0.0458, 0.701], ["Si", 0.1558, 0.1359, 0.8816], ["N", 0.7304, 0.8025, 0.849], ["Si", 0.4773, 0.3101, 0.7389], ["Si", 0.7017, 0.1982, 0.6422], ["Mg", 0.0252, 0.6562, 0.8792], ["N", 0.0449, 0.9767, 0.8655], ["Si", 0.1826, 0.9595, 0.8546], ["Mg", 0.836, 0.4911, 0.7542], ["N", 0.7232, 0.2172, 0.6788], ["N", 0.2107, 0.312, 0.962], ["O", 0.8915, 0.4978, 0.8455], ["N", 0.9795, 0.5346, 0.9595], ["O", 0.8391, 0.9281, 0.9014], ["O", 0.8326, 0.4166, 0.7925], ["O", 0.4186, 0.7464, 0.8212], ["Mg", 0.1357, 0.0677, 0.6574], ["N", 0.125, 0.5627, 0.8127], ["O", 0.6369, 0.5565, 0.8046], ["Si", 0.8671, 0.8577, 0.8749], ["O", 0.0065, 0.5844, 0.6271], ["O", 0.8497, 0.3915, 0.721], ["O", 0.446, 0.8731, 0.7166], ["Si", 0.009, 0.7643, 0.7402], ["Si", 0.3177, 0.9729, 0.9503], ["Mg", 0.7017, 0.3926, 0.697], ["Mg", 0.1621, 0.5832, 0.7633], ["N", 0.4955, 0.5471, 0.6288], ["N", 0.0864, 0.9304, 0.7521], ["Si", 0.6403, 0.0703, 0.8853], ["O", 0.9275, 0.2887, 0.8214], ["Si", 0.9483, 0.4518, 0.817], ["Mg", 0.0708, 0.9581, 0.7923], ["N", 0.1619, 0.6488, 0.9116], ["Si", 0.8246, 0.1391, 0.804], ["N", 0.2956, 0.6177, 0.8667], ["Mg", 0.5084, 0.294, 0.8549], ["N", 0.72, 0.829, 0.6281], ["O", 0.4735, 0.5313, 0.9591], ["O", 0.0011, 0.058, 0.625], ["O", 0.2395, 0.8431, 0.6279], ["O", 0.8364, 0.5454, 0.6735], ["O", 0.3701, 0.4697, 0.8051], ["Si", 0.1808, 0.6754, 0.64], ["O", 0.4725, 0.0365, 0.9654], ["O", 0.8762, 0.0376, 0.818], ["N", 0.1939, 0.6731, 0.6736], ["O", 0.0221, 0.4127, 0.8834], ["O", 0.3947, 0.7466, 0.7673], ["O", 0.3293, 0.1664, 0.7336], ["Mg", 0.4922, 0.6661, 0.7908], ["O", 0.0065, 0.031, 0.9615], ["N", 0.0995, 0.0865, 0.6989], ["O", 0.2696, 0.4692, 0.9142], ["O", 0.6378, 0.4748, 0.8684], ["Mg", 0.9782, 0.2444, 0.8593], ["O", 0.8554, 0.0338, 0.6701], ["O", 0.8618, 0.1488, 0.7712], ["O", 0.4204, 0.0549, 0.7851], ["Si", 0.1541, 0.0781, 0.7317], ["O", 0.7766, 0.6184, 0.6258], ["Si", 0.1484, 0.6495, 0.9473], ["O", 0.224, 0.3452, 0.6278], ["Mg", 0.2316, 0.3266, 0.7775], ["O", 0.5326, 0.4018, 0.7102], ["Si", 0.3434, 0.1219, 0.8024], ["Si", 0.4128, 0.7286, 0.7329], ["Mg", 0.6585, 0.1474, 0.9483], ["Mg", 0.4757, 0.9173, 0.793], ["O", 0.9067, 0.8126, 0.8108], ["Mg", 0.7979, 0.9847, 0.9363], ["Si", 0.4116, 0.1036, 0.8938], ["O", 0.1616, 0.139, 0.9157], ["Si", 0.3285, 0.5027, 0.6392], ["Si", 0.4888, 0.4228, 0.7988], ["N", 0.761, 0.6033, 0.9616], ["N", 0.7305, 0.3564, 0.6287], ["Si", 0.7925, 0.8624, 0.816], ["O", 0.8072, 0.158, 0.6268], ["N", 0.5303, 0.0627, 0.631], ["O", 0.6761, 0.7978, 0.959], ["N", 0.2748, 0.6116, 0.6246], ["Mg", 0.7344, 0.7786, 0.7467], ["O", 0.275, 0.0989, 0.9614], ["O", 0.5188, 0.9193, 0.8735], ["Si", 0.1934, 0.5409, 0.6907], ["O", 0.6865, 0.8212, 0.7887], ["Si", 0.3653, 0.0072, 0.6422], ["O", 0.8311, 0.6683, 0.7394], ["O", 0.835, 0.897, 0.7163], ["N", 0.4826, 0.278, 0.8138], ["O", 0.7021, 0.3354, 0.961], ["N", 0.3077, 0.1265, 0.8709], ["O", 0.6335, 0.6112, 0.9146], ["Si", 0.2636, 0.6266, 0.8328], ["Si", 0.8162, 0.4932, 0.9486], ["N", 0.3414, 0.9772, 0.9159], ["O", 0.2244, 0.1577, 0.7935], ["Si", 0.8378, 0.5201, 0.6408], ["Si", 0.6423, 0.6426, 0.9481], ["O", 0.0376, 0.6558, 0.7584], ["O", 0.3631, 0.9967, 0.676], ["O", 0.672, 0.0492, 0.9171], ["O", 0.2959, 0.1004, 0.6308], ["Si", 0.1574, 0.1486, 0.9493], ["Mg", 0.6246, 0.2369, 0.7886], ["Si", 0.8825, 0.2984, 0.6991], ["N", 0.9103, 0.18, 0.7173], ["Mg", 0.8741, 0.7408, 0.6903], ["O", 0.952, 0.8677, 0.6581], ["O", 0.6109, 0.3048, 0.7512], ["N", 0.872, 0.7059, 0.8804], ["Mg", 0.5495, 0.0299, 0.6917], ["N", 0.2604, 0.5955, 0.9622], ["O", 0.6658, 0.6581, 0.6747], ["O", 0.4398, 0.3917, 0.7641]]}, "structure_after_r2scan": {"lattice_angstrom": [[9.567, 5.524, 0.0], [-9.567, 5.524, 0.0], [0.0, 0.0, 47.617]], "sites_fractional": [["Ga", 0.0047, 0.5095, 0.5877], ["Ga", 0.1771, 0.8406, 0.5876], ["Ga", 0.0037, 0.0104, 0.5883], ["Ga", 0.1749, 0.3375, 0.5904], ["Ga", 0.3354, 0.6659, 0.5877], ["Ga", 0.3333, 0.166, 0.5913], ["Ga", 0.5008, 0.5057, 0.5898], ["Ga", 0.6755, 0.8392, 0.5904], ["Ga", 0.5145, 0.0123, 0.5909], ["Ga", 0.6753, 0.3389, 0.5901], ["Ga", 0.8315, 0.6698, 0.5869], ["Ga", 0.8369, 0.1708, 0.5892], ["N", 0.1701, 0.6734, 0.5743], ["N", 0.3422, 0.0063, 0.5759], ["N", 0.1737, 0.1713, 0.5757], ["N", 0.3365, 0.5012, 0.5739], ["N", 0.5057, 0.839, 0.5776], ["N", 0.5025, 0.335, 0.5785], ["N", 0.6676, 0.6699, 0.5745], ["N", 0.8363, 0.0055, 0.5747], ["N", 0.6732, 0.1743, 0.5745], ["N", 0.838, 0.5067, 0.5746], ["N", 0.0052, 0.8388, 0.5778], ["N", 0.007, 0.3408, 0.5776], ["Ga", 0.1672, 0.6673, 0.5339], ["Ga", 0.3358, 0.0019, 0.535], ["Ga", 0.1686, 0.1681, 0.5349], ["Ga", 0.3337, 0.4996, 0.5342], ["Ga", 0.5015, 0.8349, 0.5358], ["Ga", 0.5001, 0.3335, 0.5361], ["Ga", 0.6656, 0.6669, 0.5343], ["Ga", 0.8328, 0.0004, 0.5345], ["Ga", 0.6672, 0.1674, 0.5346], ["Ga", 0.8333, 0.5, 0.5342], ["Ga", 0.0007, 0.8342, 0.535], ["Ga", 0.0012, 0.3338, 0.5355], ["N", 0.0, 0.5, 0.5212], ["N", 0.1667, 0.8333, 0.5212], ["N", 0.0, 0.0, 0.5212], ["N", 0.1667, 0.3333, 0.5212], ["N", 0.3333, 0.6667, 0.5212], ["N", 0.3333, 0.1667, 0.5212], ["N", 0.5, 0.5, 0.5212], ["N", 0.6667, 0.8333, 0.5212], ["N", 0.5, 0.0, 0.5212], ["N", 0.6667, 0.3333, 0.5212], ["N", 0.8333, 0.6667, 0.5212], ["N", 0.8333, 0.1667, 0.5212], ["Ga", 0.0, 0.5, 0.4801], ["Ga", 0.1667, 0.8333, 0.4801], ["Ga", 0.0, 0.0, 0.4801], ["Ga", 0.1667, 0.3333, 0.4801], ["Ga", 0.3333, 0.6667, 0.4801], ["Ga", 0.3333, 0.1667, 0.4801], ["Ga", 0.5, 0.5, 0.4801], ["Ga", 0.6667, 0.8333, 0.4801], ["Ga", 0.5, 0.0, 0.4801], ["Ga", 0.6667, 0.3333, 0.4801], ["Ga", 0.8333, 0.6667, 0.4801], ["Ga", 0.8333, 0.1667, 0.4801], ["N", 0.1667, 0.6667, 0.4667], ["N", 0.3333, 1.0, 0.4667], ["N", 0.1667, 0.1667, 0.4667], ["N", 0.3333, 0.5, 0.4667], ["N", 0.5, 0.8333, 0.4667], ["N", 0.5, 0.3333, 0.4667], ["N", 0.6667, 0.6667, 0.4667], ["N", 0.8333, 1.0, 0.4667], ["N", 0.6667, 0.1667, 0.4667], ["N", 0.8333, 0.5, 0.4667], ["N", 0.0, 0.8333, 0.4667], ["N", 1.0, 0.3333, 0.4667], ["Ga", 0.1667, 0.6667, 0.4256], ["Ga", 0.3333, 1.0, 0.4256], ["Ga", 0.1667, 0.1667, 0.4256], ["Ga", 0.3333, 0.5, 0.4256], ["Ga", 0.5, 0.8333, 0.4256], ["Ga", 0.5, 0.3333, 0.4256], ["Ga", 0.6667, 0.6667, 0.4256], ["Ga", 0.8333, 1.0, 0.4256], ["Ga", 0.6667, 0.1667, 0.4256], ["Ga", 0.8333, 0.5, 0.4256], ["Ga", 0.0, 0.8333, 0.4256], ["Ga", 1.0, 0.3333, 0.4256], ["N", 0.0, 0.5, 0.4122], ["N", 0.1667, 0.8333, 0.4122], ["N", 0.0, 0.0, 0.4122], ["N", 0.1667, 0.3333, 0.4122], ["N", 0.3333, 0.6667, 0.4122], ["N", 0.3333, 0.1667, 0.4122], ["N", 0.5, 0.5, 0.4122], ["N", 0.6667, 0.8333, 0.4122], ["N", 0.5, 0.0, 0.4122], ["N", 0.6667, 0.3333, 0.4122], ["N", 0.8333, 0.6667, 0.4122], ["N", 0.8333, 0.1667, 0.4122], ["Ga", 0.0, 0.5, 0.3711], ["Ga", 0.1667, 0.8333, 0.3711], ["Ga", 0.0, 0.0, 0.3711], ["Ga", 0.1667, 0.3333, 0.3711], ["Ga", 0.3333, 0.6667, 0.3711], ["Ga", 0.3333, 0.1667, 0.3711], ["Ga", 0.5, 0.5, 0.3711], ["Ga", 0.6667, 0.8333, 0.3711], ["Ga", 0.5, 0.0, 0.3711], ["Ga", 0.6667, 0.3333, 0.3711], ["Ga", 0.8333, 0.6667, 0.3711], ["Ga", 0.8333, 0.1667, 0.3711], ["N", 0.1667, 0.6667, 0.3576], ["N", 0.3333, 1.0, 0.3576], ["N", 0.1667, 0.1667, 0.3576], ["N", 0.3333, 0.5, 0.3576], ["N", 0.5, 0.8333, 0.3576], ["N", 0.5, 0.3333, 0.3576], ["N", 0.6667, 0.6667, 0.3576], ["N", 0.8333, 1.0, 0.3576], ["N", 0.6667, 0.1667, 0.3576], ["N", 0.8333, 0.5, 0.3576], ["N", 0.0, 0.8333, 0.3576], ["N", 1.0, 0.3333, 0.3576], ["H", 0.3333, 1.0, 0.3362], ["H", 0.1667, 0.1667, 0.3362], ["H", 0.3333, 0.5, 0.3362], ["H", 0.5, 0.8333, 0.3362], ["H", 0.6667, 0.6667, 0.3362], ["H", 0.6667, 0.1667, 0.3362], ["H", 0.8333, 0.5, 0.3362], ["H", 0.0, 0.8333, 0.3362], ["H", 1.0, 0.3333, 0.3362], ["Ga", 0.9943, 0.4977, 0.9985], ["Ga", 0.161, 0.8227, 0.0001], ["Ga", 0.9946, 0.9958, 0.0], ["Ga", 0.1647, 0.3269, 0.9999], ["Ga", 0.3204, 0.6566, 0.9994], ["Ga", 0.3249, 0.1566, 0.002], ["Ga", 0.4916, 0.4968, 0.0011], ["Ga", 0.6634, 0.8287, 0.999], ["Ga", 0.4935, 0.9976, 0.0025], ["Ga", 0.6672, 0.3301, 0.0003], ["Ga", 0.8238, 0.6579, 0.9996], ["Ga", 0.8313, 0.16, 0.0002], ["N", 0.1591, 0.6591, 0.0149], ["N", 0.3249, 0.9932, 0.0153], ["N", 0.1615, 0.1598, 0.0146], ["N", 0.3286, 0.495, 0.0145], ["N", 0.4944, 0.8275, 0.0115], ["N", 0.4954, 0.3285, 0.0111], ["N", 0.6589, 0.6617, 0.0138], ["N", 0.8281, 0.991, 0.0139], ["N", 0.6637, 0.1636, 0.0141], ["N", 0.8286, 0.4955, 0.0144], ["N", 0.9934, 0.8268, 0.0119], ["N", 0.9984, 0.331, 0.0122], ["Ga", 0.1654, 0.6654, 0.0548], ["Ga", 0.3317, 0.9986, 0.0554], ["Ga", 0.1655, 0.166, 0.055], ["Ga", 0.3324, 0.4996, 0.0548], ["Ga", 0.4993, 0.8317, 0.0538], ["Ga", 0.5, 0.3331, 0.0542], ["Ga", 0.6662, 0.6667, 0.0546], ["Ga", 0.8328, 0.9986, 0.0545], ["Ga", 0.667, 0.1669, 0.0547], ["Ga", 0.8338, 0.4999, 0.0546], ["Ga", 0.9993, 0.8325, 0.0537], ["Ga", 0.0001, 0.334, 0.0537], ["N", 0.0, 0.5, 0.068], ["N", 0.1667, 0.8333, 0.068], ["N", 0.0, 0.0, 0.068], ["N", 0.1667, 0.3333, 0.068], ["N", 0.3333, 0.6667, 0.068], ["N", 0.3333, 0.1667, 0.068], ["N", 0.5, 0.5, 0.068], ["N", 0.6667, 0.8333, 0.068], ["N", 0.5, 0.0, 0.068], ["N", 0.6667, 0.3333, 0.068], ["N", 0.8333, 0.6667, 0.068], ["N", 0.8333, 0.1667, 0.068], ["Ga", 0.0, 0.5, 0.1091], ["Ga", 0.1667, 0.8333, 0.1091], ["Ga", 0.0, 0.0, 0.1091], ["Ga", 0.1667, 0.3333, 0.1091], ["Ga", 0.3333, 0.6667, 0.1091], ["Ga", 0.3333, 0.1667, 0.1091], ["Ga", 0.5, 0.5, 0.1091], ["Ga", 0.6667, 0.8333, 0.1091], ["Ga", 0.5, 0.0, 0.1091], ["Ga", 0.6667, 0.3333, 0.1091], ["Ga", 0.8333, 0.6667, 0.1091], ["Ga", 0.8333, 0.1667, 0.1091], ["N", 0.1667, 0.6667, 0.1225], ["N", 0.3333, 1.0, 0.1225], ["N", 0.1667, 0.1667, 0.1225], ["N", 0.3333, 0.5, 0.1225], ["N", 0.5, 0.8333, 0.1225], ["N", 0.5, 0.3333, 0.1225], ["N", 0.6667, 0.6667, 0.1225], ["N", 0.8333, 1.0, 0.1225], ["N", 0.6667, 0.1667, 0.1225], ["N", 0.8333, 0.5, 0.1225], ["N", 0.0, 0.8333, 0.1225], ["N", 1.0, 0.3333, 0.1225], ["Ga", 0.1667, 0.6667, 0.1636], ["Ga", 0.3333, 1.0, 0.1636], ["Ga", 0.1667, 0.1667, 0.1636], ["Ga", 0.3333, 0.5, 0.1636], ["Ga", 0.5, 0.8333, 0.1636], ["Ga", 0.5, 0.3333, 0.1636], ["Ga", 0.6667, 0.6667, 0.1636], ["Ga", 0.8333, 1.0, 0.1636], ["Ga", 0.6667, 0.1667, 0.1636], ["Ga", 0.8333, 0.5, 0.1636], ["Ga", 0.0, 0.8333, 0.1636], ["Ga", 1.0, 0.3333, 0.1636], ["N", 0.0, 0.5, 0.1771], ["N", 0.1667, 0.8333, 0.1771], ["N", 0.0, 0.0, 0.1771], ["N", 0.1667, 0.3333, 0.1771], ["N", 0.3333, 0.6667, 0.1771], ["N", 0.3333, 0.1667, 0.1771], ["N", 0.5, 0.5, 0.1771], ["N", 0.6667, 0.8333, 0.1771], ["N", 0.5, 0.0, 0.1771], ["N", 0.6667, 0.3333, 0.1771], ["N", 0.8333, 0.6667, 0.1771], ["N", 0.8333, 0.1667, 0.1771], ["Ga", 0.0, 0.5, 0.2182], ["Ga", 0.1667, 0.8333, 0.2182], ["Ga", 0.0, 0.0, 0.2182], ["Ga", 0.1667, 0.3333, 0.2182], ["Ga", 0.3333, 0.6667, 0.2182], ["Ga", 0.3333, 0.1667, 0.2182], ["Ga", 0.5, 0.5, 0.2182], ["Ga", 0.6667, 0.8333, 0.2182], ["Ga", 0.5, 0.0, 0.2182], ["Ga", 0.6667, 0.3333, 0.2182], ["Ga", 0.8333, 0.6667, 0.2182], ["Ga", 0.8333, 0.1667, 0.2182], ["N", 0.1667, 0.6667, 0.2316], ["N", 0.3333, 1.0, 0.2316], ["N", 0.1667, 0.1667, 0.2316], ["N", 0.3333, 0.5, 0.2316], ["N", 0.5, 0.8333, 0.2316], ["N", 0.5, 0.3333, 0.2316], ["N", 0.6667, 0.6667, 0.2316], ["N", 0.8333, 1.0, 0.2316], ["N", 0.6667, 0.1667, 0.2316], ["N", 0.8333, 0.5, 0.2316], ["N", 0.0, 0.8333, 0.2316], ["N", 1.0, 0.3333, 0.2316], ["H", 0.3333, 1.0, 0.253], ["H", 0.1667, 0.1667, 0.253], ["H", 0.3333, 0.5, 0.253], ["H", 0.5, 0.8333, 0.253], ["H", 0.6667, 0.6667, 0.253], ["H", 0.6667, 0.1667, 0.253], ["H", 0.8333, 0.5, 0.253], ["H", 0.0, 0.8333, 0.253], ["H", 1.0, 0.3333, 0.253], ["O", 0.2389, 0.9858, 0.8222], ["Mg", 0.2482, 0.8281, 0.7006], ["Si", 0.1856, 0.5253, 0.8936], ["Si", 0.873, 0.9436, 0.6452], ["O", 0.1571, 0.2672, 0.8681], ["O", 0.5418, 0.6913, 0.7323], ["Si", 0.3013, 0.4802, 0.9477], ["Mg", 0.779, 0.6259, 0.8355], ["Mg", 0.503, 0.5597, 0.6997], ["O", 0.0409, 0.4023, 0.6849], ["O", 0.1083, 0.181, 0.7503], ["O", 0.7886, 0.1672, 0.8691], ["O", 0.3212, 0.5106, 0.6745], ["O", 0.0574, 0.7786, 0.7077], ["Mg", 0.5366, 0.7714, 0.8569], ["Si", 0.9921, 0.2327, 0.7493], ["Mg", 0.3275, 0.8143, 0.8896], ["O", 0.1919, 0.8286, 0.8646], ["N", 0.5827, 0.197, 0.8845], ["Mg", 0.8192, 0.3587, 0.8783], ["Si", 0.7328, 0.578, 0.894], ["O", 0.0907, 0.3836, 0.7637], ["Si", 0.6575, 0.664, 0.6414], ["N", 0.2603, 0.5962, 0.7235], ["O", 0.6651, 0.0959, 0.8056], ["O", 0.8043, 0.1247, 0.9637], ["N", 0.2005, 0.8171, 0.9615], ["O", 0.7928, 0.4847, 0.913], ["Si", 0.9304, 0.0478, 0.7015], ["Si", 0.1611, 0.1403, 0.8814], ["N", 0.7352, 0.8081, 0.8495], ["Si", 0.4794, 0.3126, 0.7392], ["Si", 0.7026, 0.1982, 0.6425], ["Mg", 0.0283, 0.6594, 0.8785], ["N", 0.0498, 0.9818, 0.8654], ["Si", 0.1873, 0.964, 0.8546], ["Mg", 0.8409, 0.4948, 0.7543], ["N", 0.725, 0.2183, 0.6788], ["N", 0.2143, 0.3152, 0.9618], ["O", 0.896, 0.5024, 0.8458], ["N", 0.9818, 0.5378, 0.9594], ["O", 0.846, 0.9342, 0.9017], ["O", 0.8358, 0.4213, 0.7927], ["O", 0.4221, 0.7515, 0.821], ["Mg", 0.1383, 0.0646, 0.6586], ["N", 0.1288, 0.5679, 0.8125], ["O", 0.6398, 0.5641, 0.804], ["Si", 0.8722, 0.8632, 0.8751], ["O", 0.0068, 0.5848, 0.6271], ["O", 0.8528, 0.3932, 0.7211], ["O", 0.4482, 0.8749, 0.7164], ["Si", 0.0131, 0.7672, 0.7403], ["Si", 0.3213, 0.9759, 0.9498], ["Mg", 0.7028, 0.3935, 0.698], ["Mg", 0.1668, 0.5871, 0.7638], ["N", 0.4967, 0.5481, 0.6286], ["N", 0.0901, 0.9331, 0.7521], ["Si", 0.6434, 0.0732, 0.8853], ["O", 0.9315, 0.2946, 0.8216], ["Si", 0.9523, 0.4571, 0.8171], ["Mg", 0.078, 0.9591, 0.7926], ["N", 0.1644, 0.651, 0.9114], ["Si", 0.8285, 0.1445, 0.8044], ["N", 0.2985, 0.6216, 0.8666], ["Mg", 0.5131, 0.3008, 0.8551], ["N", 0.7222, 0.8292, 0.6282], ["O", 0.4766, 0.5346, 0.9591], ["O", 0.0027, 0.0565, 0.6251], ["O", 0.241, 0.8424, 0.6277], ["O", 0.836, 0.5441, 0.6737], ["O", 0.3729, 0.4755, 0.8048], ["Si", 0.1817, 0.6749, 0.6404], ["O", 0.476, 0.039, 0.9652], ["O", 0.8798, 0.045, 0.8193], ["N", 0.1968, 0.6747, 0.6738], ["O", 0.0262, 0.4137, 0.8835], ["O", 0.3986, 0.7526, 0.7673], ["O", 0.3331, 0.1683, 0.7336], ["Mg", 0.4985, 0.6726, 0.7905], ["O", 0.0108, 0.0338, 0.9614], ["N", 0.1019, 0.0882, 0.6992], ["O", 0.2754, 0.4747, 0.9141], ["O", 0.6397, 0.4823, 0.8684], ["Mg", 0.9821, 0.2443, 0.8588], ["O", 0.8588, 0.0352, 0.6704], ["O", 0.8655, 0.1501, 0.7717], ["O", 0.4254, 0.0618, 0.7849], ["Si", 0.1576, 0.0807, 0.732], ["O", 0.7768, 0.6176, 0.6259], ["Si", 0.1512, 0.6523, 0.9468], ["O", 0.2261, 0.3461, 0.6275], ["Mg", 0.2326, 0.3293, 0.7779], ["O", 0.533, 0.4037, 0.7103], ["Si", 0.3486, 0.1281, 0.8026], ["Si", 0.4167, 0.7319, 0.7332], ["Mg", 0.6615, 0.1515, 0.9474], ["Mg", 0.4802, 0.9233, 0.7929], ["O", 0.9111, 0.8195, 0.8112], ["Mg", 0.8007, 0.9892, 0.9359], ["Si", 0.4172, 0.1086, 0.8938], ["O", 0.168, 0.1441, 0.9157], ["Si", 0.3298, 0.5031, 0.6395], ["Si", 0.4919, 0.4285, 0.7988], ["N", 0.764, 0.6071, 0.9615], ["N", 0.7316, 0.3562, 0.6285], ["Si", 0.7976, 0.8701, 0.8166], ["O", 0.8072, 0.1577, 0.6267], ["N", 0.5308, 0.0629, 0.6306], ["O", 0.6783, 0.8009, 0.9592], ["N", 0.2749, 0.611, 0.6245], ["Mg", 0.7407, 0.7839, 0.7477], ["O", 0.2787, 0.1019, 0.9614], ["O", 0.5205, 0.9248, 0.8727], ["Si", 0.1956, 0.5421, 0.6911], ["O", 0.692, 0.8306, 0.7893], ["Si", 0.3663, 0.0068, 0.6422], ["O", 0.8349, 0.6713, 0.7394], ["O", 0.8372, 0.8986, 0.7164], ["N", 0.4868, 0.2847, 0.8139], ["O", 0.7039, 0.3386, 0.9608], ["N", 0.3127, 0.1308, 0.8711], ["O", 0.6372, 0.6173, 0.9146], ["Si", 0.2674, 0.6316, 0.8326], ["Si", 0.8185, 0.4966, 0.9483], ["N", 0.3457, 0.9811, 0.9157], ["O", 0.2276, 0.1608, 0.7937], ["Si", 0.8378, 0.5194, 0.6412], ["Si", 0.6455, 0.6465, 0.948], ["O", 0.0419, 0.6589, 0.7584], ["O", 0.362, 0.9973, 0.6759], ["O", 0.6695, 0.0459, 0.9171], ["O", 0.2967, 0.0994, 0.6303], ["Si", 0.1615, 0.1517, 0.9491], ["Mg", 0.6295, 0.2436, 0.7887], ["Si", 0.8851, 0.2995, 0.6994], ["N", 0.9119, 0.1812, 0.7175], ["Mg", 0.8745, 0.7421, 0.6913], ["O", 0.9528, 0.8661, 0.6582], ["O", 0.6147, 0.3087, 0.7509], ["N", 0.8766, 0.7113, 0.8806], ["Mg", 0.55, 0.0334, 0.6924], ["N", 0.2636, 0.5987, 0.962], ["O", 0.6657, 0.6579, 0.6749], ["O", 0.4425, 0.3943, 0.7643]]}, "definitions": "The barrier for holes is the channel's valence edge less the insulator's, and that for electrons is the insulator's conduction edge less the channel's. By our own rule, the glass's valence edge passes over one filled level for every 20 anions, which in oxides usually puts it 0.2 to 0.7 eV under the highest, and with nitrogen can put it further. Its conduction edge passes over up to as many empty levels that are spread over fewer than ten atoms.", "run_times": ["r²SCAN and HSE06 on the channel's crystal (4 atoms): 11 s on 16 vCPUs (Intel Xeon).", "melt, quench and vibrations of the glass with PET-MAD, 6 runs (127 atoms): 1,802 to 2,136 s each on 4 vCPUs (AMD EPYC, Intel Xeon).", "r²SCAN relaxation of the glass in the DFT code, 6 runs (127 atoms): 93 to 500 s each on 16 vCPUs (AMD EPYC, Intel Xeon).", "levels of the glass in the DFT code, once with HSE06 and twice with dielectric-dependent PBE0, 6 runs (127 atoms): 211 to 695 s each on 16 vCPUs (AMD EPYC, Intel Xeon).", "melt and quench of the insulator on the channel with PET-MAD, 10 runs (312 atoms): 674 to 1,185 s each on 16 vCPUs (AMD EPYC, Intel Xeon).", "r²SCAN relaxation of the stack in the DFT code, 10 runs (402 atoms): 386 to 932 s each on 16 vCPUs (AMD EPYC, Intel Xeon)."]}